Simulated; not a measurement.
{"formula": "Co2In2Ga", "space_group": "Immm", "property": "relaxed structure and formation energy", "method": {"name": "r²SCAN", "program": "dft", "known_error": "On magnetic metals in our tests, it missed measured formation enthalpies by 0.08 eV per atom and volumes by 2% on average. Its competing phases and elements may have used any of our builds. Put on one zero, their energies agreed within 0.13 meV per atom in nine of ten, but about one magnetic run in fifty ended in another state."}, "notes": ["A learned potential took the relaxation's first steps, and DFT finished it. No distortion of lower symmetry was looked for, except any that an order of spins or orbitals brings, so the crystal may be unstable against one.", "The hull is built from a list of measured and predicted phases of these elements, in the same method. Most of those were relaxed by a learned potential and then loosely by DFT, which in a few left the potential's cell as it was.", "In our tests the cohesive energies of 22 transition metals missed by 0.4 eV per atom on average, and a compound carries its elements' errors in proportion.", "The states at the Fermi level are averaged over about 0.1 eV.", "Our list of phases has no other structure of this formula, so none was compared.", "r²SCAN puts the magnetic metals Cr, Fe and Co too low in energy beside many of their compounds, so one that has been made can seem unstable, most of all where that element is among its competing phases. In our tests, the formation energies of CoSb, Co₂P, Zr₂Co, HfCo₂, FeGe, FeSi and Cr₃Si lay about 0.1 to 0.2 eV per atom above measured ones, but those of Pt's alloys with Cr or Fe (CrPt₃, FePt, FePt₃ and Fe₃Pt) lay about as far below.", "r²SCAN can give a metal moments that are too large, or that the real one lacks, and can choose the wrong order."], "structure": {"cell": {"a": 3.977, "b": 5.003, "c": 8.108}, "sites": [["Co", "4g", 0, 0.2627, 0], ["In", "4i", 0, 0, 0.3025], ["Ga", "2b", 0, 0.5, 0.5]], "relaxed_in": "r²SCAN", "before_relaxation": {"source": "a calculated one from the Alexandria database", "space_group": "Immm", "cell": {"a": 3.782, "b": 5.284, "c": 8.07}, "sites": [["Co", "4g", 0, 0.2726, 0], ["In", "4i", 0, 0, 0.296], ["Ga", "2b", 0, 0.5, 0.5]]}}, "values": {"formation_energy_eV_per_atom": -0.013, "energy_above_hull_meV_per_atom": 69, "cohesive_energy_eV_per_atom": 3.43, "band_gap_eV": 0.0, "states_at_fermi_level_per_eV_per_atom": 0.34, "unenhanced_sommerfeld_coefficient_mJ_per_K2_per_mol_of_atoms": 0.8, "density_g_per_cm3": 8.59, "volume_Å3_per_atom": 16.13, "magnetic_order": "ferromagnetic", "kind_of_order_is_decided_in_this_method": true, "net_moment_μB_per_formula_unit": 2.23, "dimensions_of_bonding": 3, "is_polar": false, "nearest_neighbours_Å": {"Co–Co": 2.37, "Co–Ga": 2.38, "Co–In": 2.78}, "neighbours": {"Co": "2 Co at 2.37 and 2.63 Å, 2 Ga at 2.38 Å and 6 In (2 at 2.78 and 4 at 2.82 Å)", "In": "6 Co (2 at 2.78 and 4 at 2.82 Å), 4 Ga (2 at 2.97 and 2 at 3.16 Å) and 5 In (1 at 3.20 and 4 at 3.31 Å)", "Ga": "4 Co at 2.38 Å and 8 In (4 at 2.97 and 4 at 3.16 Å) [distorted icosahedron]"}, "shortest_distances_of_other_pairs_Å": {"Ga–Ga": 3.98}, "lowest_mixture_of_other_formulas": [{"formula": "CoIn3", "space_group": "P4_2/mnm", "share_of_atoms": 0.533, "formation_energy_eV_per_atom": -0.011, "structure_is_from": "the Materials Project"}, {"formula": "CoGa", "space_group": "Pm-3m", "share_of_atoms": 0.4, "formation_energy_eV_per_atom": -0.189, "structure_is_from": "the Materials Project"}, {"formula": "Co", "share_of_atoms": 0.067}], "energy_above_that_mixture_meV_per_atom": 69}, "notes_on_the_results": {"notes": ["The formation energy is relative to ferromagnetic fcc Co (lower in r²SCAN than its usual form), tetragonal In and α-Ga."]}, "run_times": {"relaxation_and_ground_state": ["The learned potential PET-OMat, first guess at the structure, which DFT may not use (5 atoms): 8 s on 4 vCPUs (Intel Xeon).", "r²SCAN single point, 7 runs: from 9 s (5 atoms, 576 k-points, light settings) to 27 s (5 atoms, 1,080 k-points, spin-polarised) on 4 vCPUs (AMD EPYC), summing to 1.9 min.", "r²SCAN single point, 11 runs (spin-polarised): from 8 s (10 atoms, 288 k-points, light settings) to 84 s (20 atoms, 512 k-points) on 16 vCPUs (AMD EPYC), summing to 3.7 min.", "r²SCAN relaxation, 8 runs (spin-polarised): from 12 s (5 atoms, 1,080 k-points, 4 steps) to 40 s (20 atoms, 120 k-points, 5 steps) on 16 vCPUs (AMD EPYC), summing to 2.9 min.", "r²SCAN relaxation (5 atoms, 480 k-points, 7 steps): 17 s on 4 vCPUs (AMD EPYC).", "r²SCAN single point (5 atoms, 576 k-points, spin-polarised, light settings): 40 s on 4 vCPUs (AMD EPYC).", "r²SCAN single point with band energies (5 atoms, 2,048 k-points, bands at 408 k-points, spin-polarised): 19 s on 16 vCPUs (AMD EPYC).", "Together these used 2.1 vCPU-hours."]}}